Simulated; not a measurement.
{"formula": "PtAu2In2Bi2", "space_group": "C2/m", "property": "Mössbauer parameters", "of": {"nucleus": "197Au"}, "method": {"name": "r²SCAN+rVV10", "program": "dft", "known_error": "Those of linear gold(I) were 11 to 38% too small, and those of square-planar gold(III) up to 1.9 mm/s off, most of all where the measured one is near zero."}, "notes": ["Spin–orbit coupling is left out, which can move the gradients at and beside Pt, Au, In and Bi. In our tests it moved some heavy elements' by next to nothing, and Bi's in Bi₂Se₃ by over half.", "The line was fitted to shifts from −1.47 to +2.45 mm/s, so one outside that range may be further off."], "structure": {"cell": {"a": 13.316, "b": 4.298, "c": 6.861, "beta": 120.94}, "sites": [["Pt", "2a", 0, 0, 0], ["Au", "4i", 0.2493, 0, 0.2563], ["In", "4i", 0.386, 0, 0.7235], ["Bi", "4i", 0.1109, 0, 0.7496]], "relaxed_in": "r²SCAN+rVV10", "starting_structure": "a calculated one from the Alexandria database"}, "values": {"sites": {"Au": {"isomer_shift_mm_per_s": null, "quadrupole_splitting_mm_per_s": -2.05, "Vzz_1e21_V_per_m2": -18.9, "asymmetry": 0.34, "Vzz_axis": "towards a neighbouring Pt"}}}, "ground_state": {"method": "r²SCAN+rVV10", "program": "dft", "energy_above_hull_meV_per_atom": 38, "magnetic_order": "none"}, "notes_on_the_results": {"notes": ["The parameters are for atoms at rest. Velocities are for the γ ray of 77.3 keV. The splitting has the sign of eQVzz, for the ground level's tabulated quadrupole moment Q of +547 mb (Stone, IAEA, INDC(NDS)-0833, 2021).", "At Au the isomer shift comes out as +3.21 mm/s.", "By Löwdin's projections in the DFT code, Au's d orbitals hold 9.63 electrons, and dxy + dx²−y² − (dxz + dyz)/2 − dz² is +0.01, with z along the axis of Vzz. These counts move charge from anions to cations, so they compare only between sites with like neighbours, and to about 0.03 electron. A positive imbalance makes Vzz more positive, but uneven p orbitals, which aren't counted, often outweigh it.", "The isomer shift is against a source in Pt, from the density at the nucleus by a straight line that is fitted to the measured shifts of 12 sites. It misses those by nearly a fifth of their range, so the shift isn't given as a value.", "The remaining notes are on the crystal's structure and ground state.", "The crystal's relaxation began in space group P-1 with 7 atoms in the primitive cell, and ended within 0.03 Å of the higher symmetry of space group C2/m."]}, "run_times": {"this_property": ["r²SCAN+rVV10 single point with electric field gradients (7 atoms, 2,304 k-points): 1.7 min on 16 vCPUs (Intel Xeon).", "r²SCAN+rVV10 single point with electric field gradients on a coarser k-mesh as a check (7 atoms, 1,170 k-points): 35 s on 16 vCPUs (Intel Xeon).", "r²SCAN+rVV10 single point (7 atoms, 560 k-points): 26 s on 16 vCPUs (AMD EPYC).", "Together these used 44 vCPU-minutes."]}}